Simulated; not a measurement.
{"formula": "SrCo2In9", "space_group": "P6/mmm", "property": "relaxed structure and formation energy", "method": {"name": "r²SCAN", "program": "dft", "known_error": "On alloys and other crystals with few anions or none in our tests, it missed measured formation enthalpies by 0.05 eV per atom and volumes by 1.5% on average. Its competing phases and elements may have used any of our builds. Put on one zero, their energies agreed within 0.13 meV per atom in nine of ten, but about one magnetic run in fifty ended in another state."}, "notes": ["A learned potential took the relaxation's first steps, and DFT finished it. No distortion of lower symmetry was looked for, except any that an order of spins or orbitals brings, so the crystal may be unstable against one.", "The hull is built from a list of measured and predicted phases of these elements, in the same method. Most of those were relaxed by a learned potential and then loosely by DFT, which in a few left the potential's cell as it was.", "In our tests the cohesive energies of 22 transition metals missed by 0.4 eV per atom on average, and a compound carries its elements' errors in proportion.", "The states at the Fermi level are averaged over about 0.1 eV.", "A label such as In1 counts that element's sites, in the structure's order.", "Our list of phases has no other structure of this formula, so none was compared.", "r²SCAN puts the magnetic metals Cr, Fe and Co too low in energy beside many of their compounds, so one that has been made can seem unstable, most of all where that element is among its competing phases. In our tests, the formation energies of CoSb, Co₂P, Zr₂Co, HfCo₂, FeGe, FeSi and Cr₃Si lay about 0.1 to 0.2 eV per atom above measured ones, but those of Pt's alloys with Cr or Fe (CrPt₃, FePt, FePt₃ and Fe₃Pt) lay about as far below."], "structure": {"cell": {"a": 8.693, "c": 4.241}, "sites": [["Sr", "1a", 0, 0, 0], ["Co", "2c", "1/3", "2/3", 0], ["In", "3f", 0.5, 0, 0], ["In", "6m", 0.2089, 0.4178, 0.5]], "relaxed_in": "r²SCAN", "before_relaxation": {"source": "a calculated one, made by putting other elements into a structure from the Materials Project or the Crystallography Open Database and relaxing it with the learned potential PET-OMat", "space_group": "P6/mmm", "cell": {"a": 8.788, "c": 4.296}, "sites": [["Sr", "1a", 0, 0, 0], ["Co", "2c", "1/3", "2/3", 0], ["In", "3f", 0.5, 0, 0], ["In", "6m", 0.2073, 0.4146, 0.5]]}}, "values": {"formation_energy_eV_per_atom": -0.156, "energy_above_hull_meV_per_atom": 20, "cohesive_energy_eV_per_atom": 2.89, "band_gap_eV": 0.0, "states_at_fermi_level_per_eV_per_atom": 0.21, "unenhanced_sommerfeld_coefficient_mJ_per_K2_per_mol_of_atoms": 0.5, "density_g_per_cm3": 7.41, "volume_Å3_per_atom": 23.13, "magnetic_order": "none", "dimensions_of_bonding": 3, "is_polar": false, "nearest_neighbours_Å": {"Co–In": 2.51, "Sr–In": 3.79}, "neighbours": {"Sr": "12 In at 3.79 Å and 2 Sr at 4.24 Å", "Co": "9 In (3 at 2.51 and 6 at 2.83 Å) [tricapped trigonal prism]", "In1": "2 Co at 2.51 Å (180° apart) and 8 In at 3.10 Å", "In2": "2 Co at 2.83 Å, 8 In (4 at 3.10, 2 at 3.14 and 2 at 3.25 Å) and 2 Sr at 3.79 Å"}, "lowest_mixture_of_other_formulas": [{"formula": "SrIn6", "space_group": "P4/nbm", "share_of_atoms": 0.583, "formation_energy_eV_per_atom": -0.297, "structure_is_from": "Alexandria"}, {"formula": "CoIn3", "space_group": "P4_2/mnm", "share_of_atoms": 0.333, "formation_energy_eV_per_atom": -0.011, "structure_is_from": "the Materials Project"}, {"formula": "Co", "share_of_atoms": 0.083}], "energy_above_that_mixture_meV_per_atom": 20}, "notes_on_the_results": {"notes": ["The formation energy is relative to fcc Sr (ferromagnetic in r²SCAN, unlike the real metal; the moments lower that metal by about 8 meV per Sr atom), ferromagnetic fcc Co (lower in r²SCAN than its usual form) and tetragonal In.", "The relaxed crystal is itself among the listed phases, one built by analogy with a form of SrCo₂Al₉.", "No lower state came from starting with parallel or opposed spins."]}, "run_times": {"relaxation_and_ground_state": ["The learned potential PET-OMat, first guess at the structure, which DFT may not use (12 atoms): 13 s on 4 vCPUs (Intel Xeon).", "r²SCAN single point, 8 runs (12 atoms): from 15 s (160 k-points, light settings) to 50 s (432 k-points) on 4 vCPUs (Intel Xeon), summing to 4.1 min.", "r²SCAN single point, 3 runs (24 atoms, spin-polarised, light settings): from 20 s (80 k-points) to 33 s (72 k-points) on 16 vCPUs (Intel Xeon), summing to 83 s.", "r²SCAN relaxation (12 atoms, 225 k-points, 5 steps): 20 s on 16 vCPUs (Intel Xeon).", "r²SCAN single point with band energies (12 atoms, 225 k-points, bands at 98 k-points): 18 s on 16 vCPUs (Intel Xeon).", "Together these used 50 vCPU-minutes."]}}